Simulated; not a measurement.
{"formula": "TiNbZn", "space_group": "Fmm2", "property": "electric field gradients and quadrupole couplings", "method": {"name": "r²SCAN", "program": "dft", "known_error": "In our tests on 74 crystals, none a known magnet or with a U, 83 quadrupole couplings lay typically 10% from the measured ones, but small ones can be far off, and in four salts with nearly degenerate d orbitals Fe's Mössbauer splittings were mostly 1.6 to 3 times too large."}, "notes": ["The gradients are for atoms at rest. Vzz is the tensor's principal value of largest size. A coupling is the size of eQVzz/h, for the isotope's tabulated quadrupole moment Q (Stone, IAEA, INDC(NDS)-0833, 2021).", "The gradients are those of the magnetic state, whose order, uneven filling of the orbitals or slight distortion can give a site a gradient or an asymmetry that the structure's symmetry forbids. Where it makes a site's atoms differ, the largest is given. An NQR line leaves out the hyperfine field of that order, which would split it.", "The remaining notes are on the crystal's structure and ground state.", "r²SCAN can give a metal moments that are too large, or that the real one lacks, and can choose the wrong order."], "caution": "Some of these results are doubtful; see the notes after them.", "structure": {"cell": {"a": 3.713, "b": 4.064, "c": 13.06}, "sites": [["Ti", "4a", 0, 0, 0], ["Nb", "4a", 0, 0, 0.3253], ["Zn", "4a", 0, 0, 0.6599]], "relaxed_in": "r²SCAN", "starting_structure": "a calculated one from the Alexandria database"}, "values": {"sites": {"Ti": {"Vzz_1e21_V_per_m2": 1.19, "asymmetry": 0.16, "isotope": "49Ti", "quadrupole_coupling_size_MHz": 7.09, "highest_NQR_line_MHz": 1.52}, "Nb": {"Vzz_1e21_V_per_m2": 2.72, "asymmetry": 0.71, "Vzz_axis": "along b", "isotope": "93Nb", "quadrupole_coupling_size_MHz": 21.1, "highest_NQR_line_MHz": 3.36}, "Zn": {"Vzz_1e21_V_per_m2": -6.07, "asymmetry": 0.23, "isotope": "67Zn", "quadrupole_coupling_size_MHz": 17.9, "highest_NQR_line_MHz": 5.31}}}, "ground_state": {"method": "r²SCAN", "program": "dft", "energy_above_hull_meV_per_atom": 62, "magnetic_order": "antiferromagnetic", "kind_of_order_is_decided_in_this_method": false}, "notes_on_the_results": {"notes": ["By Löwdin's projections, Nb's d orbitals hold 4.61 electrons, and dxy + dx²−y² − (dxz + dyz)/2 − dz² is −0.04, with z along the axis of Vzz. These counts move charge from anions to cations, so they compare only between sites with like neighbours, and to about 0.03 electron. A positive imbalance makes Vzz more positive, but uneven p orbitals, which aren't counted, often outweigh it.", "At Ti and Zn, a coarser mesh of k-points may change the gradient by up to a quarter, or by 0.04 × 10²¹ V/m² where it is small.", "The remaining notes are on the crystal's structure and ground state.", "The magnetic order is undecided, since the lowest states are too close to rank with confidence."]}, "run_times": {"this_property": ["r²SCAN single point with electric field gradients, 2 runs (6 atoms, spin-polarised): 43 s (1,944 k-points) and 64 s (4,232 k-points) on 16 vCPUs (AMD EPYC).", "r²SCAN single point (6 atoms, 2,304 k-points, spin-polarised): 58 s on 16 vCPUs (AMD EPYC).", "Together these used 44 vCPU-minutes."]}}